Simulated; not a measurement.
{"formula": "Ta2CoAl3", "space_group": "P6_3/mmc", "property": "magnetic moments under pressure", "method": {"name": "r²SCAN, from cells of slightly less and more volume with the shape and atoms relaxed, at 0 K", "program": "dft", "known_error": "In our tests of r²SCAN on three strongly magnetic metals, the net moment's fall with pressure was within 12% of the measured one in two of them, but three times too small in YFe₂, and in 29 crystals whose d ln m/d ln V was 1 or more, another meta-GGA found no magnetic order in half, and typically differed by a factor of two in the rest."}, "notes": ["The values leave out spin–orbit coupling.", "The remaining notes are on the crystal's structure and ground state.", "r²SCAN can give a metal moments that are too large, or that the real one lacks, and can choose the wrong order."], "structure": {"cell": {"a": 5.066, "c": 7.874}, "sites": [["Ta", "4f", "1/3", "2/3", 0.0666], ["Co", "2a", 0, 0, 0], ["Al", "6h", 0.8329, 0.6658, 0.25]], "relaxed_in": "r²SCAN", "starting_structure": "a calculated one from the Open Quantum Materials Database"}, "values": {"log_moment_slope_with_log_volume": 2.96, "hydrostatic_bulk_modulus_GPa": 179}, "ground_state": {"method": "r²SCAN", "program": "dft", "energy_above_hull_meV_per_atom": 0, "magnetic_order": "antiferromagnetic"}, "notes_on_the_results": {"notes": ["With 2% less and more volume (steps of 0.02 in ln V), and the shape and atoms relaxed, in the same magnetic order, the pressure changes by +3.72 and −3.43 GPa, which is a bulk modulus of 179 GPa. Each 1% of volume changes a by 0.34% and c by 0.33%.", "The integral of the spin density's size, which is 0.28 μB per atom, changes by −6.12% when squeezed and by +5.71% when stretched, so d ln m/d ln V is 2.96."]}, "run_times": {"this_property": ["r²SCAN relaxation in a fixed cell, 5 runs (24 atoms, 400 k-points, spin-polarised): from 36 s (2 steps) to 68 s (4 steps) on 16 vCPUs, summing to 4.3 min."]}}